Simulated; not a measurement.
{"formula": "Ag3I2F", "space_group": "Cmcm", "property": "relaxed structure and formation energy", "method": {"name": "r²SCAN+rVV10", "program": "our DFT code", "known_error": "On layered crystals in our tests, it missed measured formation enthalpies by 0.08 eV per atom and volumes by 1.9% on average. Its competing phases and elements may have used any of our builds. Put on one zero, their energies agreed within 0.13 meV per atom in nine of ten, but about one magnetic run in fifty ended in another state."}, "notes": ["A learned potential took the relaxation's first steps, and DFT finished it. No distortion of lower symmetry was looked for, except any that an order of spins or orbitals brings, so the crystal may be unstable against one.", "The values with spin–orbit coupling rest on a further run, with no atom moved. All the others leave it out. In our tests on six compounds, our DFT code and VASP differed by 0.01 eV per atom on average in the coupling's effect on the formation energy.", "The hull is built from a list of measured and predicted phases of these elements, in the same method. Most of those were relaxed by a learned potential and then loosely by DFT, which in a few left the potential's cell as it was.", "In our tests the cohesive energies of 22 transition metals missed by 0.4 eV per atom on average, and a compound carries its elements' errors in proportion.", "A label such as Ag1 counts that element's sites, in the structure's order.", "The formation energy is relative to fcc Ag, solid I₂ and F₂ molecules.", "Our list of phases has no other structure of this formula, so none was compared.", "r²SCAN+rVV10 puts Cu's and Ag's filled d levels too high, so such a compound's gap is typically 1 to 2 eV too narrow, and can close."], "structure": {"cell": {"a": 14.571, "b": 7.084, "c": 5.957}, "sites": [["Ag", "4c", 0, 0.0364, 0.25], ["Ag", "8e", 0.3835, 0, 0], ["I", "8g", 0.1566, 0.8129, 0.25], ["F", "4c", 0, 0.351, 0.25]], "relaxed_in": "r²SCAN+rVV10", "before_relaxation": {"source": "a calculated one from the Alexandria database", "space_group": "Cmcm", "cell": {"a": 16.085, "b": 6.973, "c": 6.313}, "sites": [["Ag", "4c", 0, 0.0129, 0.25], ["Ag", "8e", 0.3936, 0, 0], ["I", "8g", 0.1489, 0.8056, 0.25], ["F", "4c", 0, 0.3417, 0.25]]}}, "values": {"formation_energy_eV_per_atom": -0.553, "energy_above_hull_meV_per_atom": 37, "cohesive_energy_eV_per_atom": 2.77, "band_gap_eV": 1.9, "gap_is_direct": false, "least_direct_gap_eV": 2.41, "density_g_per_cm3": 6.44, "volume_Å3_per_atom": 25.62, "magnetic_order": "none", "formation_energy_with_spin_orbit_eV_per_atom": -0.543, "band_gap_with_spin_orbit_eV": 1.88, "least_direct_gap_with_spin_orbit_eV": 2.33, "dimensions_of_bonding": 2, "is_polar": false, "nearest_neighbours_Å": {"Ag–F": 2.23, "Ag–I": 2.73}, "neighbours": {"Ag1": "1 F at 2.23 Å, 2 I at 2.78 Å and 2 Ag at 3.02 Å [AgFI₂, flat, with angles of 111 and 125°]", "Ag2": "2 F at 2.49 Å, 2 I at 2.73 Å and 2 Ag at 2.98 Å [AgF₂I₂, with angles of 94, 97, 99 and 155°]", "I": "3 Ag (2 at 2.73 and 1 at 2.78 Å)", "F": "5 Ag (1 at 2.23 and 4 at 2.49 Å)"}, "lowest_mixture_of_other_formulas": [{"formula": "Ag2IF", "space_group": "P2_1/m", "share_of_atoms": 0.667, "formation_energy_eV_per_atom": -0.752, "structure_is_by_analogy": true}, {"formula": "AgI", "space_group": "P6_3mc", "share_of_atoms": 0.333, "formation_energy_eV_per_atom": -0.269, "structure_is_from": "the Materials Project"}], "energy_above_that_mixture_meV_per_atom": 37}, "notes_on_the_results": {"notes": ["Through its 2 I and 1 F, Ag1 shares corners with 8 Ag (Ag–F/I–Ag 107 to 115°). Through its 2 I and 2 F, Ag2 shares edges with 3 Ag, and corners with 6 Ag (Ag–F/I–Ag 107 to 130°).", "The strongest bonds, judged by their lengths, form layers, and the shortest contact between those is Ag–I at 3.86 Å.", "No moments survive from a start with parallel spins.", "The band gap is indirect, from a point near k = (1, 0, 0.27) to Γ. The least direct gap lies at Γ. Here k is in the reciprocal axes of the conventional cell."]}, "run_times": {"relaxation_and_ground_state": ["The learned potential PET-MAD, first guess at the structure, which DFT may not use (12 atoms): 21 s on 4 vCPUs (AMD EPYC).", "Our DFT code, r²SCAN+rVV10 single point, 2 runs (12 atoms): 9 s (36 k-points, spin-polarised) and 10 s (24 k-points) on 4 vCPUs.", "Our DFT code, r²SCAN+rVV10 relaxation, 2 runs (12 atoms): 9 s (36 k-points, 8 steps) and 11 s (120 k-points, 2 steps) on 16 vCPUs (Intel Xeon).", "Our DFT code, r²SCAN+rVV10 single point with band energies (12 atoms, 36 k-points, bands at 51 k-points): 10 s on 16 vCPUs (Intel Xeon).", "Our DFT code, r²SCAN+rVV10 single point with band energies (12 atoms, 36 k-points, bands at 18 k-points): 23 s on 4 vCPUs (Intel Xeon).", "Our DFT code, r²SCAN+rVV10+SOC single point with band energies (12 atoms, 24 k-points, bands at 13 k-points): 9 s on 16 vCPUs (Intel Xeon).", "Together these used 15 vCPU-minutes."]}}